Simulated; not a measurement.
{"formula": "La6Ge2TeSe3", "space_group": "C2/m", "property": "orbital make-up of the electronic states", "method": {"name": "r²SCAN+rVV10, with Löwdin's projections of the states", "program": "our DFT code", "known_error": "In our tests on 61 crystals, our DFT code and VASP agreed within 0.05 eV on a centre and 1 point on a share nine times in ten, but another choice of orbitals often changes a share by 10 to 60% of itself, and typically moves a centre by 0.1 eV, or by 0.3 for an early metal's d and 0.7 for a metal's p."}, "notes": ["Our DFT code projects the states on free atoms' orbitals, made orthogonal by Löwdin's method, and our own script averages over energy, so counts and shares are approximate.", "A shell's centre is the mean energy of the middle 80% of its filled states, over all its element's atoms, and its marks are the means around their 10% and 90% points. Its count includes its share of the bonds, so a formally empty shell has one too.", "Energies are from the Fermi level, and states are counted down to −12 eV, or −17 for La 5d, Ge 4s, Ge 4p, Te 5s, Te 5p and Se 4p. A shell may have gaps between its marks, so its centre is a mean and needn't be a level. Weight in a distant band can pull a mark far out, and the centre too.", "Densities of states are of both spins, and are converged to about 5%, except beside narrow peaks and in dips. Those at the Fermi level are averaged over about 0.1 eV, so beside a steep edge they take in its tail.", "The rest of the states lies in shells that aren't named, such as most elements' outer s, or in no orbital, as between the atoms. Most metals' empty p shells aren't projected on, so their neighbours' counts and shares take in part of that weight.", "The d shell of La is wide enough to take in part of the neighbours' states, so its weight in the filled states and at the Fermi level can be too high.", "The f shell of La is empty in the free atom, so its count is mixed in from other states, and its weight in the filled states and at the Fermi level depends much on the projection.", "These states are calculated without spin–orbit coupling, which would split Se 4p and Te 5p."], "structure": {"cell": {"a": 19.111, "b": 4.404, "c": 8.797, "beta": 102.56}, "sites": [["La", "4i", 0.1693, 0, 0.5782], ["La", "4i", 0.1721, 0, 0.0971], ["La", "4i", 0.4951, 0, 0.7345], ["Ge", "4i", 0.334, 0, 0.668], ["Te", "2a", 0, 0, 0], ["Se", "2c", 0, 0, 0.5], ["Se", "4i", 0.3364, 0, 0.1655]], "relaxed_in": "r²SCAN+rVV10", "starting_structure": "a calculated one from the Alexandria database"}, "values": {"filled_shells": {"La 5d": {"electrons_per_atom": 2.0, "centre_eV": null, "lower_mark_eV": null, "upper_mark_eV": -0.6}, "La 4f": {"electrons_per_atom": 0.2, "centre_eV": -2.04, "lower_mark_eV": -4.4, "upper_mark_eV": -0.3}, "Ge 4s": {"electrons_per_atom": 1.3, "centre_eV": -7.59, "lower_mark_eV": -7.7, "upper_mark_eV": -7.1}, "Ge 4p": {"electrons_per_atom": 3.0, "centre_eV": -1.32, "lower_mark_eV": -1.9, "upper_mark_eV": -0.9}, "Te 5s": {"electrons_per_atom": 1.5, "centre_eV": -12.01, "lower_mark_eV": -12.1, "upper_mark_eV": -11.9}, "Te 5p": {"electrons_per_atom": 4.3, "centre_eV": -3.73, "lower_mark_eV": -4.7, "upper_mark_eV": -3.1}, "Se 4p": {"electrons_per_atom": 4.5, "centre_eV": -4.03, "lower_mark_eV": -4.7, "upper_mark_eV": -3.3}}, "states_at_the_fermi_level_per_eV_per_atom": 0.35, "mean_states_per_eV_per_atom_in_ranges_from_the_fermi_level": {"−1.5 to 0 eV": 0.6, "−0.3 to 0 eV": 0.31, "0 to 0.3 eV": 0.36, "0 to 1.5 eV": 0.75}, "shares_at_the_fermi_level_percent": {"La 5d": 75, "La 4f": 11, "Ge 4p": 6, "Se 4p": 3, "Te 5p": 1, "the rest": 4}, "states_at_the_fermi_level_per_eV_per_atom_of_its_element": {"La 5d": 0.52, "La 4f": 0.076, "Ge 4s": 0.001, "Ge 4p": 0.12, "Te 5s": 0.001, "Te 5p": 0.06, "Se 4p": 0.046}}, "ground_state": {"method": "r²SCAN+rVV10", "program": "our DFT code", "energy_above_hull_meV_per_atom": 28, "magnetic_order": "none"}, "notes_on_the_results": {"notes": ["Part of La 5d lies far down, among the s bands, which pull its lower mark down to −7.9 eV, and can pull its centre too, which comes out at −2.71 eV, so neither is given as a value.", "Within 1.5 eV of the Fermi level the density of states, per eV and atom and averaged over about 0.1 eV, is highest (1.82) at the upper end of that range. Within 1.5 eV of the Fermi level it is lowest (0.12) at −0.70 eV."]}, "run_times": {"this_property": ["Our DFT code, r²SCAN+rVV10 single point with density of states (12 atoms, 256 k-points, 1,800-point k-mesh for the density of states): 4.7 min on 16 vCPUs (Intel Xeon)."]}}